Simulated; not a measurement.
{"formula": "Zn4MnTe5", "space_group": "I-4", "property": "magnetic ordering temperature, exchange couplings and magnons", "method": {"name": "r²SCAN+rVV10 fit to collinear orders' energies, with a classical Monte Carlo", "program": "The DFT code and UppASD 6.0.2", "known_error": "On insulators in our tests, it came within a quarter of the measured ordering temperature for 8 of 17, and was mostly too high."}, "notes": ["The couplings are from the energies of collinear orders, with the relaxed crystal held. 10 runs were made, in cells of up to 40 atoms. The k-meshes have 8 to 18 points.", "The Curie–Weiss temperature is much rougher than an ordering temperature, and can have the wrong sign where couplings compete.", "With the same couplings, quantum spins S would have mean-field and Curie–Weiss temperatures (S + 1)/S times as large as these classical ones.", "For Cr, Mn, Fe and Ni, r²SCAN's couplings are about 1.2 to 2.2 times too strong (judging by Alaei et al., arXiv:2504.15764). Classical spins order too low, which partly hides that in the temperature.", "The values leave out spin–orbit coupling.", "The remaining notes are on the crystal's structure and ground state.", "Without a U, the gap in r²SCAN+rVV10 of a compound with moments on an open d shell can be several times too narrow.", "With spin–orbit coupling a gap in r²SCAN+rVV10 is usually too narrow, so it needn't be nearer the real one than the gap without.", "r²SCAN+rVV10 can choose the wrong magnetic order, or give one to a crystal that really has none."], "caution": "Some of these results are doubtful; see the notes after them.", "structure": {"cell": {"a": 9.679, "c": 6.128}, "sites": [["Zn", "8g", 0.0999, 0.3022, 0.5005], ["Mn", "2a", 0, 0, 0], ["Te", "2c", 0, 0.5, 0.25], ["Te", "8g", 0.1025, 0.7964, 0.7428]], "relaxed_in": "r²SCAN+rVV10", "starting_structure": "a calculated one, made by putting other elements into a structure from the Materials Project or the Crystallography Open Database and relaxing it with the learned potential PET-OMat"}, "values": {"neel_temperature_K": null}, "ground_state": {"method": "r²SCAN+rVV10", "program": "dft", "energy_above_hull_meV_per_atom": 13, "magnetic_order": "antiferromagnetic"}, "notes_on_the_results": {"notes": ["The fit is too poor for any of the figures below to be given as a value. Such a misfit comes from couplings of more than two spins, from orbitals that are filled differently in different orders, or from longer couplings than could be fitted.", "They are fitted to E = −Σ J e·e over pairs of unit vectors, so a positive J favours parallel spins. There are 2 couplings, out to 7.5 Å, which take in those of longer bonds. Of the couplings, 1 is too small to tell from none, and taken as none. The fit misses the energies by 0.37 meV per spin, where those energies span 5.9 meV per spin. The spins are Mn 5.0 μB, by the orders' net moments.", "The chief couplings in meV, each with the first atom's number of such neighbours and how their spins lie: Mn–Mn −0.72 (8 at 7.50 Å, opposed).", "All of one atom's couplings add up to: Mn +5.75 meV. In such a sum each counts as positive where it favours this order. In the model, parallel spins lie 5.7 meV per spin above this order, with the structure held.", "In the model this order is stable against every small turn, so no spiral, canting or other order lies lower.", "In a classical Monte Carlo (UppASD) it orders at 17 K, against 22 K in mean field. The Curie–Weiss temperature is −22 K.", "Magnons, by UppASD's linear spin-wave theory without anisotropy: their band is 2.3 meV wide, and long waves travel at 1.7 km/s in the fastest direction and 1.1 in the slowest.", "The remaining notes are on the crystal's structure and ground state.", "The ground state's band edges weren't searched for again with spin–orbit coupling, so its gap with that may be too wide."]}, "run_times": {"this_property": ["r²SCAN+rVV10 single point, 2 runs (20 atoms, 16 k-points, spin-polarised): 23 to 35 s each on 4 vCPUs (AMD EPYC).", "r²SCAN+rVV10 single point, 8 runs (spin-polarised): from 12 s (20 atoms, 16 k-points) to 35 s (40 atoms, 15 k-points) on 16 vCPUs (AMD EPYC), summing to 3.0 min.", "UppASD, classical Heisenberg Monte Carlo temperature scan with the model's ground state and spin waves (2 spins and 8 couplings per cell, supercells of some thousands of spins): 37 s on 16 vCPUs (AMD EPYC).", "Together these used 62 vCPU-minutes."]}}